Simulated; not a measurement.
{"formula": "Cr2S2IBr", "space_group": "Pmm2", "property": "electric field gradients and quadrupole couplings", "method": {"name": "r²SCAN+rVV10", "program": "dft", "known_error": "In our tests on 74 crystals, none a known magnet or with a U, 83 quadrupole couplings lay typically 10% from the measured ones, but small ones can be far off, and in four salts with nearly degenerate d orbitals Fe's Mössbauer splittings were mostly 1.6 to 3 times too large."}, "notes": ["The gradients are for atoms at rest. Vzz is the tensor's principal value of largest size. A coupling is the size of eQVzz/h, for the isotope's tabulated quadrupole moment Q (Stone, IAEA, INDC(NDS)-0833, 2021). A site's number counts its element's sites in the structure's order.", "Spin–orbit coupling is left out, which can move the gradients at and beside I. In our tests it moved some heavy elements' by next to nothing, and Bi's in Bi₂Se₃ by over half.", "The gradients are those of the magnetic state, whose order, uneven filling of the orbitals or slight distortion can give a site a gradient or an asymmetry that the structure's symmetry forbids. Where it makes a site's atoms differ, the largest is given. An NQR line leaves out the hyperfine field of that order, which would split it.", "The remaining notes are on the crystal's structure and ground state.", "Without a U, the gap in r²SCAN+rVV10 of a compound with moments on an open d shell can be several times too narrow.", "r²SCAN+rVV10 can choose the wrong magnetic order, or give one to a crystal that really has none."], "caution": "Some of these results are doubtful; see the notes after them.", "values": {"sites": {"Cr1": {"Vzz_1e21_V_per_m2": -0.91, "asymmetry": 0.74, "isotope": "53Cr", "quadrupole_coupling_size_MHz": 3.29, "highest_NQR_line_MHz": 1.79}, "Cr2": {"Vzz_1e21_V_per_m2": 1.41, "asymmetry": 0.76, "isotope": "53Cr", "quadrupole_coupling_size_MHz": 5.13, "highest_NQR_line_MHz": 2.8}, "S1": {"Vzz_1e21_V_per_m2": 2.02, "asymmetry": 0.85, "isotope": "33S", "quadrupole_coupling_size_MHz": 3.39, "highest_NQR_line_MHz": 1.89}, "S2": {"Vzz_1e21_V_per_m2": -2.15, "asymmetry": 0.3, "isotope": "33S", "quadrupole_coupling_size_MHz": 3.61, "highest_NQR_line_MHz": 1.83}, "I": {"Vzz_1e21_V_per_m2": -34.0, "asymmetry": 0.06, "isotope": "127I", "quadrupole_coupling_size_MHz": 565, "highest_NQR_line_MHz": 169}, "Br": {"Vzz_1e21_V_per_m2": -21.6, "asymmetry": 0.17, "Vzz_axis": "along b", "isotope": "79Br", "quadrupole_coupling_size_MHz": 161, "highest_NQR_line_MHz": 80.9}}}, "structure": {"cell": {"a": 3.609, "b": 4.729, "c": 8.406}, "sites": [["Cr", "1a", 0, 0, 0], ["Cr", "1d", 0.5, 0.5, 0.2385], ["S", "1b", 0, 0.5, 0.05], ["S", "1c", 0.5, 0, 0.1888], ["I", "1b", 0, 0.5, 0.4758], ["Br", "1c", 0.5, 0, 0.7901]], "relaxed_in": "r²SCAN+rVV10", "starting_structure": "a calculated one, made by putting other elements into a structure from the Materials Project or the Crystallography Open Database and relaxing it with the learned potential PET-OMat"}, "ground_state": {"method": "r²SCAN+rVV10", "program": "dft", "energy_above_hull_meV_per_atom": 9, "magnetic_order": "ferromagnetic", "kind_of_order_is_decided_in_this_method": false}, "notes_on_the_results": {"notes": ["By Löwdin's projections, Br's p orbital along the axis of Vzz holds 1.92 electrons, and the two across it 1.73 each on average. These counts move charge from anions to cations, so they compare only between sites with like neighbours, and to about 0.03 electron. In our tests an imbalance of under 0.2 electron followed the gradient poorly.", "Where the asymmetry is near 1, Vzz's sign and axis say little.", "The remaining notes are on the crystal's structure and ground state.", "The magnetic order is undecided, since the lowest states are too close to rank with confidence.", "The gap depends on the order: in r²SCAN+rVV10 and on the same k-points, another state, with opposed spins and no net moment, has a gap that is 0.14 eV wider."]}, "run_times": {"this_property": ["r²SCAN+rVV10 single point with electric field gradients (6 atoms, 280 k-points, spin-polarised): 22 s on 4 vCPUs (AMD EPYC).", "r²SCAN+rVV10 single point (6 atoms, 280 k-points, spin-polarised): 25 s on 4 vCPUs (AMD EPYC).", "Together these used 3.1 vCPU-minutes."]}}